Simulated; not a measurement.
{"formula": "La2Ir4GaP3", "space_group": "P-4m2", "property": "relaxed structure and formation energy", "method": {"name": "r²SCAN", "program": "our DFT code", "known_error": "On compounds other than oxides and halides in our tests, it missed measured formation enthalpies by 0.06 eV per atom and volumes by 1.6% on average. Its competing phases and elements may have used any of our builds. Put on one zero, their energies agreed within 0.13 meV per atom in nine of ten, but about one magnetic run in fifty ended in another state."}, "notes": ["A learned potential took the relaxation's first steps, and DFT finished it. No distortion of lower symmetry was looked for, except any that an order of spins or orbitals brings, so the crystal may be unstable against one.", "The values with spin–orbit coupling rest on a further run, with no atom moved. All the others leave it out. In our tests on six compounds, our DFT code and VASP differed by 0.01 eV per atom on average in the coupling's effect on the formation energy.", "The hull is built from a list of measured and predicted phases of these elements, in the same method. Most of those were relaxed by a learned potential and then loosely by DFT, which in a few left the potential's cell as it was.", "In our tests the cohesive energies of 22 transition metals missed by 0.4 eV per atom on average, and a compound carries its elements' errors in proportion.", "The states at the Fermi level are averaged over about 0.1 eV.", "A label such as Ir1 counts that element's sites, in the structure's order.", "Our list of phases has no other structure of this formula, so none was compared."], "values": {"formation_energy_eV_per_atom": -1.029, "energy_above_hull_meV_per_atom": 58, "cohesive_energy_eV_per_atom": 5.96, "band_gap_eV": 0.0, "states_at_fermi_level_per_eV_per_atom": 0.55, "unenhanced_sommerfeld_coefficient_mJ_per_K2_per_mol_of_atoms": 1.29, "density_g_per_cm3": 11.62, "volume_Å3_per_atom": 17.29, "magnetic_order": "none", "formation_energy_with_spin_orbit_eV_per_atom": -1.017, "band_gap_with_spin_orbit_eV": 0.0, "states_at_fermi_level_with_spin_orbit_per_eV_per_atom": 0.52, "dimensions_of_bonding": 3, "is_polar": false, "nearest_neighbours_Å": {"Ir–P": 2.34, "Ir–Ga": 2.46, "La–Ir": 3.16}, "neighbours": {"La": "8 Ir (4 at 3.16 and 4 at 3.28 Å), 6 P (4 at 3.18 and 2 at 3.22 Å) and 2 Ga at 3.22 Å [LaP₆ trigonal prism; 1 more P at 3.88 Å]", "Ir1 and Ir2": "4 P at 2.48 Å, 4 Ir at 2.94 Å and 4 La at 3.28 Å [IrP₄ tetrahedron, angles 107 to 114°]", "Ir3": "3 P (1 at 2.34 and 2 at 2.46 Å), 2 Ga at 2.46 Å and 4 La at 3.16 Å", "Ga": "4 Ir at 2.46 Å, 4 P at 2.94 Å and 4 La at 3.22 Å", "P1": "4 Ir at 2.46 Å, 4 Ga at 2.94 Å and 4 La at 3.22 Å", "P2": "5 Ir (1 at 2.34 and 4 at 2.48 Å) and 4 La at 3.18 Å"}, "lowest_mixture_of_other_formulas": [{"formula": "La4Ir8P7", "space_group": "P2_1/m", "share_of_atoms": 0.633, "formation_energy_eV_per_atom": -1.154, "structure_is_by_analogy": true}, {"formula": "LaIrP", "space_group": "P2_13", "share_of_atoms": 0.18, "formation_energy_eV_per_atom": -1.361, "structure_is_from": "Alexandria"}, {"formula": "Ir3Ga5", "space_group": "P-4n2", "share_of_atoms": 0.16, "formation_energy_eV_per_atom": -0.517, "structure_is_from": "the Materials Project"}, {"formula": "LaIr2P", "space_group": "P6_222", "share_of_atoms": 0.027, "formation_energy_eV_per_atom": -1.095, "structure_is_from": "our own calculations"}], "energy_above_that_mixture_meV_per_atom": 58}, "structure": {"cell": {"a": 4.161, "c": 9.987}, "sites": [["La", "2g", 0, 0.5, 0.2541], ["Ir", "1a", 0, 0, 0], ["Ir", "1b", 0.5, 0.5, 0], ["Ir", "2g", 0, 0.5, 0.631], ["Ga", "1c", 0.5, 0.5, 0.5], ["P", "1d", 0, 0, 0.5], ["P", "2g", 0, 0.5, 0.8657]], "relaxed_in": "r²SCAN", "before_relaxation": {"source": "a calculated one from the Alexandria database", "space_group": "P-4m2", "cell": {"a": 4.175, "c": 10.058}, "sites": [["La", "2g", 0, 0.5, 0.2535], ["Ir", "1a", 0, 0, 0], ["Ir", "1b", 0.5, 0.5, 0], ["Ir", "2g", 0, 0.5, 0.6321], ["Ga", "1c", 0.5, 0.5, 0.5], ["P", "1d", 0, 0, 0.5], ["P", "2g", 0, 0.5, 0.8654]]}}, "notes_on_the_results": {"notes": ["Through its 6 P, La shares faces with 2 La, edges with 2 La, 9 Ir and 2 Ga, and corners with 8 La (La–P–La 126 to 136°), 10 Ir and 4 Ga. Through their 4 P, Ir1 and Ir2 each share edges with 4 La and 4 Ir, and corners with 8 La and 8 Ir (Ir–P–Ir 114 to 123°). Through its 3 P, Ir3 shares edges with 5 La and 2 Ga, and corners with 2 La, 10 Ir (Ir–P–Ir 106 to 123°) and 4 Ga. Through its 4 P, Ga shares edges with 4 La, 4 Ir and 4 Ga, and corners with 8 La, 8 Ir and 4 Ga (Ga–P–Ga 180°).", "The formation energy is relative to double hcp La, fcc Ir, α-Ga and black P (measured enthalpies usually start from red P or else from white P, which lies higher).", "No lower state came from starting with parallel or opposed spins."]}, "run_times": {"relaxation_and_ground_state": ["The learned potential PET-MAD, first guess at the structure, which DFT may not use (10 atoms): 15 s on 4 vCPUs (AMD EPYC).", "Our DFT code, r²SCAN single point, 12 runs: from 9 s (10 atoms, 196 k-points, light settings) to 35 s (20 atoms, 98 k-points, spin-polarised, light settings) on 4 vCPUs (AMD EPYC), summing to 4.1 min.", "Our DFT code, r²SCAN single point (20 atoms, 128 k-points, spin-polarised, light settings): 20 s on 16 vCPUs (AMD EPYC).", "Our DFT code, r²SCAN relaxation (10 atoms, 256 k-points, 6 steps): 13 s on 16 vCPUs (AMD EPYC).", "Our DFT code, r²SCAN single point with band energies (10 atoms, 256 k-points, bands at 144 k-points): 13 s on 16 vCPUs (AMD EPYC).", "Our DFT code, r²SCAN single point with density of states (10 atoms, 147 k-points, 1,176-point k-mesh for the density of states): 20 s on 4 vCPUs (AMD EPYC).", "Our DFT code, r²SCAN+SOC single point with density of states (10 atoms, 147 k-points, 1,176-point k-mesh for the density of states): 40 s on 16 vCPUs (AMD EPYC).", "Together these used 42 vCPU-minutes."]}}